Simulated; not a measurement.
{"formula": "Ca4N4Se", "space_group": "Pnma", "property": "plasma frequency and Fermi velocity", "method": {"name": "r²SCAN", "program": "The DFT code and BoltzTraP2 26.3.1", "known_error": "In our tests on 28 metals, its plasma frequencies missed the measured ones by 13% in the median and were mostly too high, most of all in the magnets Fe and FeSn, at 1.7 and 2.6 times the measured."}, "notes": ["BoltzTraP2 interpolated the bands from 432 irreducible k-points. The sums over the Fermi surface are at 300 K, without spin–orbit coupling. The plasma frequency is Drude's, unscreened. All electrons are taken to have one mean free path λ, which isn't calculated. Correlations that make electrons heavier are left out."], "values": {"plasma_frequency_eV": 1.52, "rms_fermi_velocity_1e5_m_per_s": 2.08, "resistivity_times_mean_free_path_1e-16_ohm_m2": 46.7, "lowest_plasma_frequency_eV": 1.45, "highest_plasma_frequency_eV": 1.59, "resistivity_times_mean_free_path_along_best_axis_1e-16_ohm_m2": 43.7, "resistivity_times_mean_free_path_along_worst_axis_1e-16_ohm_m2": 51.7}, "structure": {"cell": {"a": 12.824, "b": 3.632, "c": 13.36}, "sites": [["Ca", "4c", 0.0069, 0.25, 0.1158], ["Ca", "4c", 0.2425, 0.25, 0.7417], ["Ca", "4c", 0.267, 0.25, 0.4686], ["Ca", "4c", 0.4588, 0.25, 0.8675], ["N", "4c", 0.093, 0.25, 0.968], ["N", "4c", 0.1099, 0.25, 0.2509], ["N", "4c", 0.1326, 0.25, 0.8781], ["N", "4c", 0.1679, 0.25, 0.3345], ["Se", "4c", 0.3654, 0.25, 0.0882]], "relaxed_in": "r²SCAN", "starting_structure": "a calculated one from the Materials Project"}, "ground_state": {"method": "r²SCAN", "program": "dft", "energy_above_hull_meV_per_atom": 57, "magnetic_order": "none"}, "notes_on_the_results": {"notes": ["The plasma frequency is 1.59 eV along b, 1.51 along a and 1.45 along c, with a root mean square of 1.52. On their own k-mesh, these sums have 0.35 states per eV and atom at the Fermi level.", "The resistivity times λ is 43.7 × 10⁻¹⁶ Ω m² along b, 45.4 along a and 51.7 along c, with a harmonic mean of 46.7."]}, "run_times": {"this_property": ["r²SCAN single point with band energies, 7 runs (36 atoms, 99 k-points): from 29 s (bands at 32 k-points) to 1.9 min (bands at 320 k-points) on 16 vCPUs (AMD EPYC), summing to 8.1 min.", "BoltzTraP2, band interpolation and Boltzmann transport, 4 runs (36 atoms, 12 bands): from 2 s (76 irreducible k-points) to 3 s (432 irreducible k-points) on 4 vCPUs (AMD EPYC), summing to 11 s.", "Together these used 2.2 vCPU-hours."]}}